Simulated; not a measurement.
{"formula": "C20H22CdN8O6", "space_group": "P-1", "property": "refractive index and optical absorption", "method": {"name": "r²SCAN+rVV10 by independent particles, moved to HSE06's gap, without excitons, local fields, phonons or spin–orbit coupling", "program": "dft", "known_error": "In our tests on 54 crystals with direct gaps over 1.2 eV, it missed the refractive index measured below the gap by 3% on average, while Abbe numbers were about a quarter too high, and absorption near the edge was often only half the measured."}, "notes": ["Local fields would lower the index and the absorption most for light polarised perpendicular to its chains.", "The onsets share the error of HSE06's gap. In our tests on 150 semiconductors to which it gave 1 to 4 eV, HSE06 missed the measured gap by 0.3 eV on average, and was up to about 1 eV too narrow in ionic ones.", "Coordinates of k are in the reciprocal axes of the conventional cell.", "The remaining notes are on the crystal's structure and ground state.", "The gap in r²SCAN+rVV10 is typically 20 to 30% too narrow, by our tests."], "structure": {"cell": {"a": 5.572, "b": 9.634, "c": 11.041, "alpha": 69.09, "beta": 79.4, "gamma": 83.13}, "sites": [["Cd", "1a", 0, 0, 0], ["C", "2i", 0.0161, 0.6035, 0.2054], ["C", "2i", 0.0426, 0.5357, 0.7075], ["C", "2i", 0.0939, 0.3929, 0.3941], ["C", "2i", 0.1643, 0.1201, 0.2013], ["C", "2i", 0.2129, 0.6735, 0.2185], ["C", "2i", 0.2949, 0.4578, 0.4061], ["C", "2i", 0.3538, 0.5967, 0.3188], ["C", "2i", 0.4508, 0.3161, 0.1153], ["C", "2i", 0.4668, 0.8666, 0.1337], ["C", "2i", 0.4768, 0.1151, 0.3283], ["O", "2i", 0.0601, 0.1658, 0.1019], ["O", "2i", 0.1443, 0.1931, 0.5807], ["O", "2i", 0.1521, 0.8051, 0.5229], ["N", "2i", 0.0254, 0.2516, 0.4895], ["N", "2i", 0.2647, 0.8146, 0.1322], ["N", "2i", 0.3464, 0.1859, 0.2171], ["N", "2i", 0.3539, 0.0797, 0.8681], ["H", "2i", 0.0865, 0.3392, 0.8746], ["H", "2i", 0.1095, 0.0197, 0.2846], ["H", "2i", 0.1932, 0.5909, 0.7165], ["H", "2i", 0.3406, 0.3548, 0.0365], ["H", "2i", 0.3433, 0.9287, 0.7049], ["H", "2i", 0.4016, 0.3976, 0.4834], ["H", "2i", 0.3744, 0.0235, 0.3999], ["H", "2i", 0.3613, 0.7125, 0.922], ["H", "2i", 0.451, 0.4039, 0.1564], ["H", "2i", 0.5089, 0.6494, 0.3268], ["H", "2i", 0.4998, 0.1957, 0.3731]], "relaxed_in": "r²SCAN+rVV10", "starting_structure": "a measured one from the Crystallography Open Database"}, "values": {"refractive_index_at_long_wavelengths": 1.85, "electronic_permittivity": 3.5, "refractive_index_at_589_nm": 1.99, "refractive_index_at_589_nm_by_polarisation": {"at 47° from c": 1.51, "at 38° from a": 1.94, "at 40° from b": 2.52}, "birefringence_at_long_wavelengths": 0.68, "birefringence_at_589_nm": 1.006, "abbe_number": 5.1, "onset_of_direct_absorption_at_1_per_μm_eV": 2.91, "onset_above_band_gap_eV": 0.08, "onset_of_direct_absorption_at_10_per_μm_eV": 2.93, "direct_absorption_at_589_nm_per_μm": 0, "efficiency_of_an_ideal_solar_cell_0.5_μm_thick_by_direct_absorption_percent": 4.7}, "ground_state": {"method": "r²SCAN+rVV10", "program": "dft", "energy_above_hull_meV_per_atom": 315, "magnetic_order": "none"}, "notes_on_the_results": {"notes": ["Every transition is moved up by 0.70 eV, which makes the least direct gap 2.91 eV, as in HSE06. The band gap in HSE06 is 2.84 eV, and without phonons nothing is absorbed between the two.", "The transition across r²SCAN+rVV10's least direct gap, at the zone-boundary point k = (0.5, 0.5, 0.5), is allowed: its Kane energy 2|p|²/m is 1.18 eV, as a mean over polarisations.", "Some polarisation reaches 1 per μm at 2.91 eV, but from 3.35 to 3.52 eV none does, and only at 3.79 eV do they all. The first polarisation lies at 42° from b and the last at 36° from c, 82° apart. In between, the strongest absorption falls back to 0.00 per μm, at 3.44 eV.", "Up to 10 eV, the mean ε₂, smoothed, has 6 peaks, of which the lowest in energy and the most prominent are 8.1 at 3.1 eV, 2.7 at 5.4 eV, 2.9 at 6.1 eV and 2.5 at 7.0 eV.", "The mean indices, the absorption, its onsets and the efficiency are from n and k averaged over the three principal polarisations, whose permittivities are the eigenvalues of the complex tensor. The electronic permittivity is the mean of those eigenvalues in the static limit, and so needn't be the mean index squared.", "Sunlight (AM1.5G) offers 2.8 mA/cm² above the band gap of 2.84 eV, of which a film 500 nm thick on a mirror, with no reflection at its front, absorbs 2.0 by direct transitions. With only the radiative loss of a perfect absorber with that gap, a film's efficiency would be 4.7%.", "At photon energies where a polarisation has a negative ε₁ and an ε₂ under 0.05, it reflects light and hardly absorbs it, so its k counts as zero in the absorption, the onsets and the efficiency. That holds for a uniform film, and for these smeared lines, which have no far tails. Lines with tails could absorb much of that light, and so could a film of very fine grains, unless all three ε₁ are negative. Counting that k would raise the efficiency from 4.7 to 5.5%.", "The remaining notes are on the crystal's structure and ground state.", "Its volume ends 7% smaller than in the measured structure from which it began. The calculation leaves out thermal and zero-point expansion."]}, "run_times": {"this_property": ["HSE06 single point with band energies (57 atoms, 24 k-points, bands at 4 k-points): 54 s on 32 vCPUs (AMD EPYC).", "r²SCAN+rVV10 single point with independent-particle optics, 2 runs (57 atoms, 36 k-points): 39 s (1 k-point for the optics, 73 empty bands) and 15 min (134 empty bands) on 16 vCPUs (AMD EPYC).", "Together these used 4.7 vCPU-hours."]}}